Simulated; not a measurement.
{"material": "P6₃/mmc Hf₂S(0001) on Pm-3m MgPd(111)", "family": "joints between two conductors", "design": {"substrate": "MgPd", "film": "Hf2S", "fit": 1}, "method": "One abrupt interface between two stoichiometric slabs in vacuum, at 0 K, with the film strained to the substrate. Indices are on the axes of each space group's standard setting. Each crystal was relaxed beforehand in r²SCAN+rVV10 in VASP. The learned potential PET-MAD ranked its faces and endings, and with D3 chose the arrangement, and but for magnetic metals and some other magnets set the film's thinning and inner displacements and each slab's far face, which DFT holds as they are. r²SCAN+rVV10 in our DFT code (PAW, 480 eV, dipole correction) relaxed up to 6 Å on each side of the interface, and the same atoms of each slab alone, for up to three pairs of endings. The values are those of the pair with the highest work of separation less the cost of its two cuts, which is the potential's less what the bare slabs gain in DFT.", "check_against_measurements": {"summary": "The works were compared with published values for 30 pairs. The 6 pairs of solid elements, whose values rest on estimated surface energies, were 0.27 J/m² off (root mean square), but the 24 of a metal on a carbide, nitride or boride, mostly measured as liquid drops and then raised by 28% (the median by which the solid metals' calculated surface energies exceed their liquids' measured surface tensions), were 1.3 J/m² too high on average, and their differences hardly beat predicting none (1.15 against 1.26 J/m²). The work functions of 41 faces, nearly all of elements, were 0.31 eV off, and 0.11 eV too low on average. Works between other compounds, and the distance, are unchecked. About a fifth of the library was added after this comparison: most of its magnets, ordered alloys and semimetals, every crystal of over 24 atoms, and those with Pr, Nd or a noble gas.", "properties": {"work of separation": {"bar": "missed, with an error in a change of 1.18 J/m², against a bar of 0.45 and 1.44 for predicting no change", "least_change_taken_as_resolved": "1.45 J/m²"}, "contact potential": {"bar": "missed, with an error in a change of 0.41 eV, against a bar of 0.30 and 0.82 for predicting no change", "least_change_taken_as_resolved": "0.45 eV"}}}, "warnings": ["Nothing tests how far the two crystals would react in time, or whether this interface could be grown. Other faces, endings or oxygen contents can give very different values."], "substrate": {"formula": "MgPd", "space_group": "Pm-3m", "lattice_lengths_A": [3.142, 3.142, 3.142], "face": "(111)", "cells_in_the_ending": 1, "outer_planes_before_relaxing": "Pd, Mg at 0.9 Å, Pd at 1.8 Å, Mg at 2.7 Å", "on_the_relaxed_bare_face": "each element's outermost atom lies at a depth of 0.0 Å for Pd and 0.6 Å for Mg", "bare_work_function_eV": 4.44}, "film": {"formula": "Hf2S", "space_group": "P6_3/mmc", "lattice_lengths_A": [3.366, 3.366, 11.71], "face": "(0001)", "cells_in_the_ending": 1, "outer_planes_before_relaxing": "Hf, Hf at 2.3 Å", "on_the_relaxed_bare_face": "each element's outermost atom lies at a depth of 0.0 Å for Hf and 4.1 Å for S", "note": "The lattice lengths are the unstrained crystal's, and the bare levels the strained film's.", "bare_work_function_eV": 4.49}, "fit": "7 cells of Hf₂S(0001) on 4 of MgPd(111), with [41-50] along [10-1], in 68.4 Å² and 98 atoms; the film is strained by −0.2% and −0.2% in the plane and −0.1% along its normal", "values": {"work_of_separation_J_per_m2": 3.61, "shortest_distance_across_A": 2.57, "contact_potential_eV": 0.05}, "standard_errors": {}, "definitions": {"work_of_separation_J_per_m2": "The energy to part the interface into two relaxed slabs, with the film still strained.", "shortest_distance_across_A": "The shortest distance between an atom of the substrate and one of the film.", "contact_potential_eV": "The film's work function less the substrate's, on the bare faces that join."}, "search": ["the learned potential PET-MAD, with D3's dispersion, relaxed 64 placings of 4 pairs of endings, and has a work of separation of 3.66 J/m² for this one", "MgPd ends, before relaxing and in one cell of its face, in Pd, Mg at 0.9 Å, Pd at 1.8 Å, Mg at 2.7 Å", "Hf₂S ends, before relaxing and in one cell of its face, in Hf, Hf at 2.3 Å"], "other_endings": ["in the same DFT with MgPd ending in Mg, Pd at 0.9 Å, Mg at 1.8 Å, Pd at 2.7 Å, which ranks 1.01 J/m² behind: contact potential +1.05 eV and work of separation 2.61 J/m², with a bare work function of 3.45 eV for MgPd and Hf–Pd nearest across (its joined cell's furthest atom, of Pd, moved 1.22 Å; less sure, for a rearranged joined cell)"], "bonding": "shortest distance across 2.57 Å (Hf–Pd, the film's atom first); contacts within 1.17 times their covalent radii and 0.7 Å of both atoms' shortest: Hf–Pd 23.4 per nm² at 2.57–3.20 Å, Hf–Mg 8.8 per nm² at 2.99–3.15 Å", "structure": {"cell_A": [[8.887, 0.0, 0.0], [-4.444, 7.697, 0.0], [0.0, 0.0, 38.4]], "symbols": "Mg Pd Mg Pd Mg Pd Mg Pd Mg Pd Mg Pd Mg Pd Mg Pd Mg Pd Mg Pd Mg Pd Mg Pd Mg Pd Mg Pd Mg Pd Mg Pd Mg Pd Mg Pd Mg Pd Mg Pd Mg Pd Mg Pd Mg Pd Mg Pd Mg Pd Mg Pd Mg Pd Mg Pd S Hf Hf S Hf Hf S Hf Hf S Hf Hf S Hf Hf S Hf Hf S Hf Hf S Hf Hf S Hf Hf S Hf Hf S Hf Hf S Hf Hf S Hf Hf S Hf Hf", "substrate_atoms": 56, "positions_from_the_learned_potential_A": [[0.0, 2.57, 7.57], [2.22, 1.29, 8.6], [0.0, 0.0, 9.34], [0.0, 2.57, 10.3], [2.22, 1.28, 11.22], [-4.44, 7.7, 12.1], [0.0, 2.57, 12.99], [2.22, 1.28, 13.9], [4.44, 7.69, 14.82], [0.02, 2.56, 15.67], [2.22, 1.28, 16.6], [4.37, 7.6, 17.53], [0.16, 2.32, 18.32], [2.68, 1.4, 19.39], [-2.22, 6.42, 7.57], [0.0, 5.13, 8.6], [-2.22, 3.85, 9.34], [-2.22, 6.41, 10.3], [0.0, 5.13, 11.22], [-2.22, 3.85, 12.1], [-2.22, 6.41, 12.99], [-0.0, 5.13, 13.9], [-2.22, 3.86, 14.82], [-2.22, 6.42, 15.7], [-0.01, 5.13, 16.6], [-2.1, 3.84, 17.54], [-2.22, 6.42, 18.36], [-0.13, 4.66, 19.42], [4.45, 2.57, 7.57], [6.67, 1.29, 8.6], [4.45, 0.0, 9.34], [4.45, 2.57, 10.3], [6.67, 1.28, 11.22], [0.0, 7.7, 12.1], [4.44, 2.57, 12.99], [6.67, 1.28, 13.9], [-0.01, 7.69, 14.81], [4.44, 2.58, 15.67], [6.67, 1.28, 16.54], [4.39, 0.11, 17.52], [4.57, 2.83, 18.32], [6.66, 1.27, 19.19], [2.23, 6.42, 7.57], [4.45, 5.13, 8.6], [2.23, 3.85, 9.34], [2.22, 6.41, 10.3], [4.45, 5.13, 11.22], [2.22, 3.85, 12.1], [2.22, 6.41, 12.99], [4.44, 5.13, 13.9], [2.22, 3.85, 14.82], [2.2, 6.4, 15.68], [4.45, 5.14, 16.6], [2.22, 3.85, 17.61], [1.92, 6.39, 18.32], [4.11, 5.47, 19.39], [4.76, 6.78, 30.83], [5.39, 4.95, 29.29], [3.49, 5.31, 26.88], [4.74, 6.73, 25.13], [3.6, 5.21, 23.22], [6.02, 4.76, 20.97], [1.58, 5.68, 30.83], [2.22, 3.85, 29.29], [0.31, 4.21, 26.88], [1.61, 5.66, 25.06], [0.34, 4.36, 23.21], [2.22, 3.84, 20.6], [4.12, 3.48, 30.83], [4.76, 1.65, 29.29], [2.85, 2.01, 26.88], [4.09, 3.46, 25.07], [2.71, 1.96, 23.22], [4.86, 1.86, 21.13], [-1.59, 4.58, 30.83], [-0.96, 2.75, 29.29], [6.02, 3.11, 26.88], [-1.54, 4.59, 25.13], [6.11, 3.11, 23.46], [-0.84, 2.54, 21.13], [0.95, 2.38, 30.83], [1.58, 0.55, 29.29], [-0.32, 0.91, 26.88], [0.95, 2.42, 25.07], [-0.37, 0.84, 23.46], [1.1, 0.1, 20.98], [3.49, 0.18, 30.83], [-0.32, 6.04, 29.29], [-2.23, 6.41, 26.88], [3.45, 0.22, 25.13], [-2.23, 6.41, 23.41], [-0.47, 6.7, 20.97], [6.66, 1.28, 30.83], [2.85, 7.14, 29.29], [0.95, 7.51, 26.88], [6.66, 1.28, 25.19], [0.91, 7.59, 23.46], [2.62, 7.12, 21.13]], "relaxed_positions_A": [[0.0, 2.57, 7.57], [2.22, 1.29, 8.6], [0.0, 0.0, 9.34], [0.0, 2.57, 10.3], [2.22, 1.28, 11.22], [-4.44, 7.7, 12.1], [0.0, 2.57, 12.99], [2.22, 1.28, 13.9], [4.45, 7.69, 14.84], [0.01, 2.56, 15.7], [2.22, 1.28, 16.63], [4.37, 7.59, 17.57], [0.15, 2.32, 18.34], [2.66, 1.44, 19.44], [-2.22, 6.42, 7.57], [0.0, 5.13, 8.6], [-2.22, 3.85, 9.34], [-2.22, 6.41, 10.3], [0.0, 5.13, 11.22], [-2.22, 3.85, 12.1], [-2.22, 6.41, 12.99], [0.0, 5.13, 13.9], [-2.22, 3.86, 14.84], [-2.23, 6.42, 15.73], [-0.01, 5.14, 16.63], [-2.08, 3.83, 17.57], [-2.22, 6.41, 18.4], [-0.09, 4.67, 19.43], [4.45, 2.57, 7.57], [6.67, 1.29, 8.6], [4.45, 0.0, 9.34], [4.45, 2.57, 10.3], [6.67, 1.28, 11.22], [0.0, 7.7, 12.1], [4.44, 2.57, 12.99], [6.67, 1.28, 13.9], [-0.01, 7.7, 14.84], [4.44, 2.58, 15.7], [6.66, 1.28, 16.56], [4.4, 0.13, 17.58], [4.58, 2.83, 18.34], [6.67, 1.29, 19.23], [2.23, 6.42, 7.57], [4.45, 5.13, 8.6], [2.23, 3.85, 9.34], [2.22, 6.41, 10.3], [4.45, 5.13, 11.22], [2.22, 3.85, 12.1], [2.22, 6.41, 12.99], [4.44, 5.13, 13.9], [2.22, 3.84, 14.84], [2.2, 6.4, 15.69], [4.44, 5.14, 16.63], [2.22, 3.85, 17.64], [1.93, 6.41, 18.34], [4.09, 5.47, 19.43], [4.75, 6.78, 30.85], [5.39, 4.95, 29.31], [3.48, 5.31, 26.9], [4.74, 6.74, 25.16], [3.59, 5.24, 23.27], [6.0, 4.74, 20.98], [1.58, 5.68, 30.85], [2.21, 3.85, 29.31], [0.31, 4.22, 26.9], [1.61, 5.67, 25.11], [0.33, 4.35, 23.27], [2.23, 3.86, 20.69], [4.12, 3.48, 30.85], [4.75, 1.65, 29.31], [2.85, 2.02, 26.9], [4.09, 3.47, 25.1], [2.72, 1.96, 23.26], [4.86, 1.83, 21.14], [-1.6, 4.58, 30.85], [-0.96, 2.75, 29.31], [6.02, 3.12, 26.9], [-1.55, 4.59, 25.15], [6.1, 3.11, 23.48], [-0.84, 2.57, 21.15], [0.94, 2.38, 30.85], [1.58, 0.55, 29.31], [-0.33, 0.92, 26.9], [0.94, 2.42, 25.1], [-0.37, 0.85, 23.48], [1.09, 0.09, 20.98], [3.48, 0.18, 30.85], [-0.33, 6.05, 29.31], [-2.23, 6.41, 26.9], [3.44, 0.22, 25.16], [-2.24, 6.41, 23.45], [-0.47, 6.68, 20.99], [6.66, 1.28, 30.85], [2.85, 7.15, 29.31], [0.94, 7.51, 26.9], [6.65, 1.28, 25.22], [0.9, 7.58, 23.49], [2.63, 7.16, 21.15]], "largest_force_eV_per_A": 0.046}, "run_times": ["structure search with the learned potential PET-MAD and D3 (98 atoms): 216 s on 16 vCPUs (AMD EPYC).", "r²SCAN+rVV10 relaxation of a slab in our DFT code, 5 runs (42 to 98 atoms): 41 to 246 s each on 16 vCPUs (AMD EPYC).", "r²SCAN+rVV10 single point of a slab in our DFT code, 5 runs (42 to 98 atoms): 22 to 291 s each on 16 vCPUs (AMD EPYC, Intel Xeon)."]}